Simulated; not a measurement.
{"formula": "BS", "space_group": "R-3m", "property": "dielectric response", "method": {"name": "r²SCAN perturbation theory for the field, and r²SCAN+rVV10 finite displacements for the vibrations, at 0 K", "program": "dft", "known_error": "In our tests against measurements, in r²SCAN, electronic permittivities of main-group and closed-shell compounds were typically 4% too high (65 crystals), and static ones under 20 were 4% off (85, mostly measured at room temperature)."}, "notes": ["The indices and the reflectance, at normal incidence, hold well below the gap and above the vibrations, and the polarisability is by Clausius and Mossotti's relation. A single permittivity is a mean over directions, and the single index and the reflectance follow from the mean electronic permittivity. The principal indices are listed lowest first, and the birefringence is their spread.", "Tensors have x along a and y in the plane of a and b, and a Born tensor is that of the atom at its site's listed position, with a row for each direction of the field.", "The listed frequencies are harmonic, at Γ and transverse, with each degenerate set given once. Stability away from Γ wasn't calculated.", "The remaining notes are on the crystal's structure and ground state.", "The gap in r²SCAN+rVV10 is typically 20 to 30% too narrow, by our tests."], "values": {"static_permittivity": 6.4, "electronic_permittivity": 5.91, "ionic_permittivity": 0.49, "refractive_index": 2.43, "principal_refractive_indices": [2.001, 2.619, 2.619], "birefringence": 0.618, "reflectance_below_the_gap": 0.174, "electronic_polarisability_Å3_per_formula_unit": 4.07, "static_permittivity_tensor": [[7.59, 0, 0], [0, 7.59, 0], [0, 0, 4.02]], "electronic_permittivity_tensor": [[6.86, 0, 0], [0, 6.86, 0], [0, 0, 4.0]], "born_charges_e": [{"site": "B", "mean": 0.85, "tensor": [[1.18, 0, 0], [0, 1.18, 0], [0, 0, 0.17]]}, {"site": "S", "mean": -0.85, "tensor": [[-1.18, 0, 0], [0, -1.18, 0], [0, 0, -0.17]]}], "infrared_active_frequencies_cm-1": [652, 706], "permittivity_that_each_adds": [0.49, 0.0], "other_optical_frequencies_cm-1": [211, 322, 685, 1046], "highest_polar_longitudinal_frequency_cm-1": 707}, "measured": ["Measured: highest zone-centre phonon 1047 cm⁻¹ (rhombohedral, gamma-GaS type, powder, 300 K, Raman spectroscopy).", "Measured: highest zone-centre phonon 1041 cm⁻¹ (rhombohedral layered r-BS, powder, Raman scattering)."], "structure": {"cell": {"a": 3.05, "c": 20.446}, "sites": [["B", "6c", 0, 0, 0.0415], ["S", "6c", 0, 0, 0.251]], "relaxed_in": "r²SCAN+rVV10", "starting_structure": "a calculated one from the Open Quantum Materials Database"}, "ground_state": {"method": "r²SCAN+rVV10", "program": "dft", "energy_above_hull_meV_per_atom": 0, "magnetic_order": "none"}, "notes_on_the_results": {"notes": ["Of the 0.49 that the ions add to the mean permittivity, 0.49 comes from the vibration at 652 cm⁻¹ (kinetic energy 75% B and 25% S). The polar vibrations' mean frequency, weighted by what each adds and taken over inverse squares, is 652 cm⁻¹.", "The lowest optical vibration's kinetic energy is 84% S and 16% B, and the highest one's 97% B.", "The structure's symmetry forbids piezoelectricity."]}, "run_times": {"this_property": ["r²SCAN+rVV10 finite-difference Γ-point phonons with their ground state (4 atoms, 200 k-points): 7 s on 4 vCPUs (AMD EPYC 9R45).", "r²SCAN DFPT permittivity and Born charges with their ground state (4 atoms, 200 k-points, 200-point k-mesh for the density and further k-points of its own for the field's response): 9 s on 4 vCPUs (Intel Xeon 6975P-C).", "Together these used 64 vCPU-seconds."]}}